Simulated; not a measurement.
{"formula": "Mg3CdTe4", "space_group": "P-43m", "property": "Seebeck coefficient against doping and temperature", "of": {"carriers": "holes"}, "method": {"name": "Boltzmann equation at a constant relaxation time, on r²SCAN's bands with spin–orbit coupling and without rVV10", "program": "The DFT code and BoltzTraP2 26.3.1"}, "notes": ["BoltzTraP2 interpolated the bands from 50 k-points that symmetry leaves distinct, and misses further points near the edges by about 1 meV.", "Each mass is that of one parabolic band with as many holes and the same conductivity or Seebeck coefficient.", "While one sign of carrier conducts, the coefficient depends on how the relaxation time changes with energy, and not on its length. The second set of values has scattering in proportion to the density of states, which in doped crystals missed measurements by more, nearly always falling short, and sometimes had the wrong sign.", "The highest power factor is sought among the dopings of 10¹⁷ to 10²¹ per cm³ that give the coefficient the carriers' own sign, and leave the Fermi level within 0.5 eV of the gap.", "Doping only moves the Fermi level in the static crystal's bands, which is crude at 10²¹ per cm³. Phonon drag and polarons are left out, and whether the crystal can be so doped or so heated isn't calculated.", "The remaining notes are on the crystal's structure and ground state.", "The gap in r²SCAN+rVV10 is typically 20 to 30% too narrow, by our tests.", "With spin–orbit coupling a gap in r²SCAN+rVV10 is usually too narrow, so it needn't be nearer the real one than the gap without."], "caution": "Some of these results are doubtful; see the notes after them.", "values": {"net_doping_per_cm3": [1e+18, 1e+19, 1e+20, 1e+21], "seebeck_coefficient_microvolt_per_K": {"300 K": [535, 338, 156, 48], "600 K": [631, 434, 242, 95], "900 K": [691, 493, 298, 129]}, "seebeck_coefficient_with_scattering_by_density_of_states_microvolt_per_K": {"300 K": [479, 284, 112, 20], "600 K": [571, 374, 185, 45], "900 K": [625, 427, 233, 71]}, "conductivity_over_relaxation_time_1e18_per_ohm_m_s": {"300 K": [0.033, 0.32, 3.2, 27], "600 K": [0.03, 0.3, 3.0, 26], "900 K": [0.028, 0.28, 2.8, 25]}, "fermi_level_below_the_valence_band_top_eV": {"300 K": [-0.1, -0.03, 0.04, 0.23], "600 K": [-0.25, -0.13, 0.0, 0.22], "900 K": [-0.43, -0.25, -0.06, 0.19]}, "conductivity_mass_in_electron_masses": {"300 K": [0.87, 0.87, 0.89, 1.1], "600 K": [0.93, 0.93, 0.95, 1.1], "900 K": [1.0, 1.0, 1.0, 1.1]}, "seebeck_mass_in_electron_masses": {"300 K": [1.4, 1.4, 1.4, 1.6], "600 K": [1.5, 1.5, 1.5, 1.7], "900 K": [1.5, 1.5, 1.6, 1.7]}, "highest_power_factor_over_relaxation_time_1e10_W_per_m_K2_s": {"300 K": 7.9, "600 K": 24, "900 K": 42}, "doping_at_that_power_factor_per_cm3": {"300 K": 2e+20, "600 K": 7e+20, "900 K": 9e+20}, "seebeck_coefficient_at_that_power_factor_microvolt_per_K": {"300 K": 129, "600 K": 109, "900 K": 139}, "gap_of_these_bands_eV": 2.2}, "structure": {"cell": {"a": 6.458}, "sites": [["Mg", "3c", 0, 0.5, 0.5], ["Cd", "1a", 0, 0, 0], ["Te", "4e", 0.253, 0.253, 0.253]], "relaxed_in": "r²SCAN+rVV10", "starting_structure": "an ordered model of a disordered alloy, made by putting other elements into a structure from the Materials Project or the Crystallography Open Database and relaxing it with the learned potential PET-OMat"}, "ground_state": {"method": "r²SCAN+rVV10", "program": "dft", "energy_above_hull_meV_per_atom": 2, "magnetic_order": "none"}, "notes_on_the_results": {"notes": ["The bands have a gap of 2.20 eV, against a gap of 2.45 eV without spin–orbit coupling.", "Within 0.3 eV of their top, the valence bands have maxima at Γ (one valley, shared by 2 bands)."], "on_the_method": {"known_error": "In our only tests with gaps over 1 eV in r²SCAN, on three oxides and TiCoSb, whose gaps reach 2.2 eV, it fell short of all 14 measured coefficients, typically by a third."}}, "run_times": {"this_property": ["r²SCAN single point, 2 runs (8 atoms): 12 s (32 k-points) and 12 s (128 k-points) on 4 vCPUs (Intel Xeon).", "r²SCAN single point with band energies, 2 runs (8 atoms, 32 k-points): 8 s (bands at 2 k-points) and 13 s (bands at 19 k-points) on 4 vCPUs (Intel Xeon).", "r²SCAN+SOC single point with band energies, 2 runs (8 atoms, 32 k-points): 19 s (bands at 2 k-points) and 30 s (bands at 14 k-points) on 4 vCPUs.", "r²SCAN+SOC single point with band energies, 2 runs (8 atoms, 32 k-points): 12 s (bands at 16 k-points) and 20 s (bands at 46 k-points) on 16 vCPUs (AMD EPYC).", "BoltzTraP2, band interpolation and Boltzmann transport (8 atoms, 26 bands, 50 irreducible k-points): 8 s on 4 vCPUs (AMD EPYC).", "BoltzTraP2, band interpolation and search for valleys (8 atoms, 26 bands, 50 irreducible k-points): 4 s on 4 vCPUs (AMD EPYC).", "Together these used 16 vCPU-minutes."]}}